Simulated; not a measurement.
{"formula": "TiNb2Zn", "space_group": "P4mm", "property": "magnetic ground state among collinear orders", "method": {"name": "r²SCAN", "program": "dft", "known_error": "On metals with no moment on V to Ni or in an f shell in our tests, it told rightly whether a magnet has a net moment or is an antiferromagnet in 4 of 7, gave moments to 7 of 18 that have no magnetic order, and made weak magnets' moments several times too large. Its competing phases and elements may have used any of our builds. Put on one zero, their energies agreed within 0.13 meV per atom in nine of ten, but about one magnetic run in fifty ended in another state."}, "notes": ["The moments are spins alone, and a site's is that within a sphere whose radius is about 0.4 of its atom's shortest bond.", "A label such as Nb1 counts that element's sites, in the structure's order."], "caution": "Some of these results are doubtful; see the notes after them.", "values": {"magnetic_order": "antiferromagnetic", "kind_of_order_is_decided_in_this_method": false, "net_moment_μB_per_formula_unit": 0.0, "site_moments_μB": {"Ti": [0.23, -0.23], "Nb1": [0.11, -0.11]}, "list_of_orders": [{"order": "the ground state's order (spins opposed in all of the Ti–Ti pairs at 3.34 Å)", "energy_meV_per_magnetic_atom": -1.5}, {"order": "no moments", "energy_meV_per_magnetic_atom": 0}]}, "structure": {"cell": {"a": 3.339, "c": 6.011}, "sites": [["Ti", "1a", 0, 0, 0], ["Nb", "1a", 0, 0, 0.4987], ["Nb", "1b", 0.5, 0.5, 0.2547], ["Zn", "1b", 0.5, 0.5, 0.7565]], "relaxed_in": "r²SCAN", "starting_structure": "a calculated one from the Alexandria database"}, "ground_state": {"method": "r²SCAN", "program": "dft", "energy_above_hull_meV_per_atom": 59}, "notes_on_the_results": {"notes": ["By their coarse meshes of k-points, the list's energies can be several meV off.", "The magnetic order is undecided, since the lowest states are too close to rank with confidence. The values are for one of them. Spins are opposed in all of the Ti–Ti pairs at 3.34 Å and in none at 4.72 Å. The spins form alternating (111) layers, 2.2 Å apart. Only some starts reach its moments, and DFT often gives such a metal moments that the real one lacks, so this one's may not be real.", "This is the lowest state found from eight collinear starts. The list's distances and energies, per Ti, are from rougher runs with fewer k-points, on the structure relaxed from parallel spins. With the full k-points, and relaxed only where that promised a gain, this state lies 1.1 meV per Ti below the state without moments. Relaxing this order promised next to no gain, so its structure is the one to which the parallel start relaxed."]}}